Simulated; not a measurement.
{"formula": "Ca2Au4Ga3Sb", "space_group": "P-4m2", "property": "Bader charges", "method": {"name": "r²SCAN, with Bader's analysis of the density", "program": "our DFT code", "known_error": "In our tests on over 100 crystals, our DFT code's and VASP's mean charges of an element differed by 0.01 e in the median, and by about 0.3 e at most, in perchlorates, where our DFT code's match a calculation with all the electrons."}, "notes": ["Sites are numbered by element in the order of the structure's list, and are given only where an element's atoms differ by 0.05 e or more.", "A Bader charge is not an oxidation state: in a salt it's usually smaller, and in an alloy it also counts how the atoms share the space.", "Our own script averages the atoms' charges, and gives any maximum of the density on a bond between two like atoms of a non-metal or metalloid to those atoms.", "Electrons between the atoms, as in an electride, count as an atom's unless the density has a maximum there.", "The values leave out spin–orbit coupling."], "values": {"mean_charges_e": {"Ca": 1.48, "Au": -1.02, "Ga": 0.36, "Sb": 0.06}, "charges_of_unlike_sites_e": {"Au1": -0.93, "Au2": -0.92, "Au3": -1.13, "Ga1": 0.27, "Ga2": 0.41}, "mean_basin_volumes_Å3": {"Ca": 14.9, "Au": 27.1, "Ga": 16.9, "Sb": 25.7}}, "structure": {"cell": {"a": 4.43, "c": 10.937}, "sites": [["Ca", "2g", 0, 0.5, 0.2355], ["Au", "1a", 0, 0, 0], ["Au", "1b", 0.5, 0.5, 0], ["Au", "2g", 0, 0.5, 0.6521], ["Ga", "1c", 0.5, 0.5, 0.5], ["Ga", "2g", 0, 0.5, 0.8785], ["Sb", "1d", 0, 0, 0.5]], "relaxed_in": "r²SCAN", "starting_structure": "a calculated one from the Alexandria database"}, "ground_state": {"method": "r²SCAN", "program": "our DFT code", "energy_above_hull_meV_per_atom": 70, "magnetic_order": "none"}, "run_times": {"this_property": ["Our DFT code, r²SCAN single point with Bader charges (10 atoms, 384 k-points): 26 s on 4 vCPUs (AMD EPYC)."]}}